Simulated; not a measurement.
{"formula": "V8Pt", "space_group": "I4/mmm", "property": "relaxed structure and formation energy", "method": {"name": "r²SCAN", "program": "dft", "known_error": "On alloys and other crystals with few anions or none in our tests, it missed measured formation enthalpies by 0.05 eV per atom and volumes by 1.5% on average. Its competing phases and elements may have used one too. Put on one zero, their energies agreed within 0.13 meV per atom in nine of ten, but about one magnetic run in fifty ended in another state."}, "notes": ["A learned potential took the relaxation's first steps, and DFT finished it. No distortion of lower symmetry was looked for, except any that an order of spins or orbitals brings, so the crystal may be unstable against one.", "The values with spin–orbit coupling rest on a further run, with no atom moved. All the others leave it out.", "The hull is built from a list of measured and predicted phases of these elements, in the same method. Most of those were relaxed by a learned potential and then loosely by DFT, which in a few left the potential's cell as it was.", "In our tests the cohesive energies of 22 transition metals missed by 0.4 eV per atom on average, and a compound carries its elements' errors in proportion.", "The states at the Fermi level are averaged over about 0.1 eV.", "A label such as V1 counts that element's sites, in the structure's order.", "The formation energy is relative to bcc V and fcc Pt.", "Our list of phases has no other structure of this formula, so none was compared."], "values": {"formation_energy_eV_per_atom": -0.23, "energy_above_hull_meV_per_atom": 24, "cohesive_energy_eV_per_atom": 5.01, "band_gap_eV": 0.0, "states_at_fermi_level_per_eV_per_atom": 0.99, "unenhanced_sommerfeld_coefficient_mJ_per_K2_per_mol_of_atoms": 2.32, "density_g_per_cm3": 8.31, "volume_Å3_per_atom": 13.38, "magnetic_order": "none", "formation_energy_with_spin_orbit_eV_per_atom": -0.233, "band_gap_with_spin_orbit_eV": 0.0, "states_at_fermi_level_with_spin_orbit_per_eV_per_atom": 0.99, "dimensions_of_bonding": 3, "is_polar": false, "nearest_neighbours_Å": {"V–V": 2.5, "V–Pt": 2.64}, "neighbours": {"V1": "12 V (6 at 2.50 to 2.59 and 6 at 2.92 to 3.05 Å) and 2 Pt at 2.64 Å", "V2": "13 V (8 at 2.58 to 2.59 and 5 at 2.92 to 3.05 Å) and 1 Pt at 2.97 Å", "Pt": "12 V (8 at 2.64 and 4 at 2.97 Å) and 2 Pt at 3.05 Å"}, "lowest_mixture_of_other_formulas": [{"formula": "V11Pt", "space_group": "Immm", "share_of_atoms": 0.733, "formation_energy_eV_per_atom": -0.194, "structure_is_by_analogy": true}, {"formula": "V13Pt3", "space_group": "Fm-3", "share_of_atoms": 0.267, "formation_energy_eV_per_atom": -0.419, "structure_is_from": "our own calculations"}], "energy_above_that_mixture_meV_per_atom": 24}, "structure": {"cell": {"a": 8.892, "c": 3.046}, "sites": [["V", "8h", 0.3289, 0.3289, 0], ["V", "8i", 0.334, 0, 0], ["Pt", "2a", 0, 0, 0]], "relaxed_in": "r²SCAN", "before_relaxation": {"source": "a calculated one from the Alexandria database", "space_group": "I4/mmm", "cell": {"a": 8.949, "c": 3.062}, "sites": [["V", "8h", 0.3289, 0.3289, 0], ["V", "8i", 0.334, 0, 0], ["Pt", "2a", 0, 0, 0]]}}, "notes_on_the_results": {"notes": ["The relaxed crystal is itself among the listed phases, one from Alexandria.", "No lower state came from starting with parallel or opposed spins."]}, "run_times": {"relaxation_and_ground_state": ["The learned potential PET-OMat, first guess at the structure, which DFT may not use (9 atoms): 7 s on 4 vCPUs (AMD EPYC).", "r²SCAN single point, 14 runs: from 8 s (9 atoms, 81 k-points, spin-polarised) to 45 s (18 atoms, 160 k-points, spin-polarised, light settings) on 4 vCPUs (AMD EPYC), summing to 5.1 min.", "r²SCAN single point, 4 runs (spin-polarised, light settings): from 10 s (9 atoms, 375 k-points) to 42 s (18 atoms, 160 k-points) on 16 vCPUs (AMD EPYC), summing to 1.7 min.", "r²SCAN relaxation (9 atoms, 375 k-points, 5 steps): 17 s on 4 vCPUs (AMD EPYC).", "r²SCAN single point with band energies (9 atoms, 375 k-points, bands at 229 k-points): 9 s on 16 vCPUs (AMD EPYC).", "r²SCAN single point with density of states (9 atoms, 192 k-points, 1,536-point k-mesh for the density of states): 9 s on 4 vCPUs (AMD EPYC).", "r²SCAN+SOC single point with density of states (9 atoms, 192 k-points, 1,536-point k-mesh for the density of states): 13 s on 16 vCPUs (AMD EPYC).", "Together these used 56 vCPU-minutes."]}}